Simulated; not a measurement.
{"formula": "GaP", "space_group": "F-43m", "property": "point defect", "of": {"defect": "Si on Ga's site"}, "method": {"name": "HSE06 supercell at one k-point, with the atoms relaxed from where r²SCAN left them after a search in PBEsol, and corrected for its size", "program": "VASP 6.6.1, with our DFT code for the band gap and the permittivities, and pydefect 0.10.1 for the correction", "known_error": "Twenty donors' levels were 0.13 eV from measured ones on average, but the eight deeper than 0.1 eV were 0.3 off and the worst 1.2; those tests had no relaxation in the hybrid."}, "notes": ["Charges from +1 to −1 were calculated, in a supercell of 54 atoms whose images lie 11.6 Å apart. There, at one mean-value k-point, away from Γ, VASP relaxed nine defect structures with PBEsol, and then, with r²SCAN, the best at each charge that the defect held. A relaxation stops, often at its first step in the second functional, once it is predicted to gain under 4 meV more in the first or 8 meV in the second, and that gain is counted. One that runs out of steps may have up to 50 meV left. The size correction (after Kumagai and Oba) uses a static permittivity of 11.4.", "Only the nearest neighbours are listed, so longer bonds may be left out.", "The remaining notes are on the crystal's structure and ground state.", "The gap in r²SCAN is typically 20 to 30% too narrow, by our tests."], "caution": "Some of these results are doubtful; see the notes after them.", "values": {"host_band_gap_eV": 2.27, "stable_charges": [1, 0], "transition_levels": [{"charges": "+1/0", "above_valence_band_eV": 2.15, "below_conduction_band_eV": 0.12}]}, "measured": ["Measured on GaP (zincblende, F-43m): defect level below the conduction band 0.085 eV (for Si, donor, Ga site).", "Measured on GaP (F-43m): defect level below the conduction band 83.4 meV (for Si, donor, Ga site, thermal ionization, extrapolated to infinite dilution, Hall effect vs temperature).", "Measured on GaP (zincblende, F-43m): defect level below the conduction band 82.1 meV, or 0.0821 eV (for Si, donor).", "Measured on GaP (F-43m): defect level below the conduction band 0.085 eV (for Si, donor).", "Measured on GaP (zincblende, F-43m): defect level below the conduction band 82.1 meV (for Si, donor).", "Measured on GaP (zincblende, F-43m): defect level below the conduction band 0.082 eV (for Si, donor)."], "structure": {"cell": {"a": 5.452}, "sites": [["Ga", "4a", 0, 0, 0], ["P", "4c", 0.25, 0.25, 0.25]], "relaxed_in": "r²SCAN", "starting_structure": "a measured one from the Crystallography Open Database"}, "ground_state": {"method": "r²SCAN", "program": "our DFT code", "energy_above_hull_meV_per_atom": 0, "magnetic_order": "none"}, "notes_on_the_results": {"notes": ["VASP then relaxed the perfect cell and three of the defect's structures in HSE06, on the same lattice. The perfect cell's atoms hardly moved. The valence-band top is the perfect cell's highest level, moved by r²SCAN's step from its k-point to the true top, and the gap of 2.3 eV is HSE06's by our DFT code.", "With r²SCAN, VASP also ran the states that are stable or nearly so in a larger supercell, of 128 atoms whose images lie 15.4 Å apart, but at a charge of −1, a carrier that was held in the first cell didn't stay localised there. So they all keep the first cell's energies, of which that state's is less sure than usual.", "As the Fermi level rises through the gap, the defect's charge goes from +1 to 0. (+1/0) lies 2.15 eV above the valence-band top and 0.12 eV below the conduction-band bottom. No negative state was found to be stable in the gap (though the crossing (0/−1) lies only 0.34 eV inside the conduction band).", "Counting from the valence-band top, the study from r²SCAN's energies, in the same gap, has (+1/0) at 2.01 eV.", "At a charge of +1, it has 4 P at 2.29 Å, where Ga had 4 P at 2.36 Å. At a charge of 0, with one unpaired electron and 85% of the atoms' spin on one Si, two Ga and two P, it has 4 P at 2.28 to 2.31 Å, where Ga had 4 P at 2.36 Å.", "The defect's own relaxation in HSE06 gained 0.00 eV at +1, 0.01 eV at 0 and 0.01 eV at −1."]}, "run_times": {"this_property": ["Our DFT code, r²SCAN single point (2 atoms, 6×6×6 k-mesh): 5 s on 4 vCPUs (Intel Xeon).", "Our DFT code, HSE06 single point with band energies (2 atoms, 6×6×6 k-mesh, bands at 2 k-points): 8 s on 16 vCPUs (AMD EPYC).", "Our DFT code, r²SCAN single point with band energies (2 atoms, 432 k-points, bands at 4 k-points): 2 s on 4 vCPUs (AMD EPYC 9R45).", "Our DFT code, r²SCAN DFPT Γ-point phonons, permittivity and Born charges with their ground state (2 atoms, 7×7×7 k-mesh, 12×12×12 k-mesh for the density and further k-points of its own for the field's response): 9 s on 4 vCPUs (Intel Xeon 6975P-C).", "pydefect, finite-size charge corrections, 16 runs: 1 to 3 s each on 4 vCPUs, summing to 33 s.", "Its runs, timed or not, include those on the perfect crystal, and the semilocal search for the defect's structures."]}}